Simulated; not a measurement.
{"series": "The ions of HfMe₄₋ₙFₙ, in the gas", "what_changes": "the number of Me ligands that F replaces, n", "about": "These values are gathered from the members' own records, and the series may have further members that aren't given here. A pair of members is compared in the methods that have both. The methods disagree on it if two put it in opposite orders, each by more than any stated margin, and it's otherwise too close to tell if one is within that margin. Signs are counted likewise. A percentage is null where the mean size is within the margin. Agreement between methods doesn't show that they're right.", "quantities": [{"quantity": "the vertical ionisation energy, in eV", "methods_and_checks": ["Single points in PySCF, in a triple-zeta basis with diffuse functions (quadruple zeta for CCSD(T)), on ωB97X-D3(BJ) structures, with a shared spin–orbit shift and, unless the value is vertical, zero-point energy. A member may never have been made. The check that follows covers only the members that are marked as within it. On 24 measured vertical ionisation energies of transition metals' compounds (d⁰ and d¹⁰ halides and oxides, metallocenes and two carbonyls), ωB97M-V is off by a mean of 0.22 eV (2.3%), which passes the limit of 5% that was set beforehand, as do its trends."], "members": [{"member": "HfMe4", "ωB97M-V": 9.54, "PBE0-D3(BJ)": 9.2, "r²SCAN-D4": 8.85, "B2GP-PLYP-D3(BJ)": 9.37, "CCSD(T)": 9.55}, {"member": "HfMeF3", "ωB97M-V": 11.02, "PBE0-D3(BJ)": 10.9, "r²SCAN-D4": 10.75, "B2GP-PLYP-D3(BJ)": 10.91, "CCSD(T)": 10.96}, {"member": "HfF4", "note": "ωB97M-V is 0.38 eV from CCSD(T) for this value, so the main value is unsure.", "ωB97M-V": 15.04, "PBE0-D3(BJ)": 14.44, "r²SCAN-D4": 13.82, "B2GP-PLYP-D3(BJ)": 14.96, "CCSD(T)": 15.42}], "agreement": {"margin": 0.05, "all methods": {"on_each_member's_sign": {"agree": 3, "disagree": 0}, "on_each_pair's_order": {"agree": 3, "disagree": 0}}, "PBE0-D3(BJ) against ωB97M-V": {"on_each_member's_sign": {"agree": 3, "disagree": 0}, "on_each_pair's_order": {"agree": 3, "disagree": 0}, "mean_difference": -0.353, "mean_absolute_difference_as_percent_of_the_mean_size": 3.0, "mean_absolute_difference_in_changes_between_members_as_percent_of_their_mean_size": 8.7}, "r²SCAN-D4 against ωB97M-V": {"on_each_member's_sign": {"agree": 3, "disagree": 0}, "on_each_pair's_order": {"agree": 3, "disagree": 0}, "mean_difference": -0.727, "mean_absolute_difference_as_percent_of_the_mean_size": 6.1, "mean_absolute_difference_in_changes_between_members_as_percent_of_their_mean_size": 17.3}, "B2GP-PLYP-D3(BJ) against ωB97M-V": {"on_each_member's_sign": {"agree": 3, "disagree": 0}, "on_each_pair's_order": {"agree": 3, "disagree": 0}, "mean_difference": -0.12, "mean_absolute_difference_as_percent_of_the_mean_size": 1.0, "mean_absolute_difference_in_changes_between_members_as_percent_of_their_mean_size": 1.6}, "CCSD(T) against ωB97M-V": {"on_each_member's_sign": {"agree": 3, "disagree": 0}, "on_each_pair's_order": {"agree": 3, "disagree": 0}, "mean_difference": 0.11, "mean_absolute_difference_as_percent_of_the_mean_size": 1.3, "mean_absolute_difference_in_changes_between_members_as_percent_of_their_mean_size": 8.0}}}, {"quantity": "the adiabatic ionisation energy, in eV", "methods_and_checks": ["Single points in PySCF, in a triple-zeta basis with diffuse functions (quadruple zeta for CCSD(T)), on ωB97X-D3(BJ) structures, with a shared spin–orbit shift and, unless the value is vertical, zero-point energy. A member may never have been made. Each ion has the lowest form that any start reached. Other isomers weren't searched for, and may lie lower. The check that follows covers only the members that are marked as within it. On 23 measured adiabatic ionisation energies of transition metals' compounds (small oxides, carbonyls, Cp compounds and three monofluorides), ωB97M-V is off by a mean of 0.22 eV (2.9%), which passes the limit of 5% that was set beforehand, as do its trends."], "members": [{"member": "HfMe4", "ωB97M-V": 8.79, "PBE0-D3(BJ)": 8.59, "r²SCAN-D4": 8.46, "B2GP-PLYP-D3(BJ)": 8.68, "CCSD(T)": 8.79}, {"member": "HfMeF3", "ωB97M-V": 10.04, "PBE0-D3(BJ)": 9.93, "r²SCAN-D4": 9.82, "B2GP-PLYP-D3(BJ)": 9.95, "CCSD(T)": 10.0}, {"member": "HfF4", "ωB97M-V": 14.04, "PBE0-D3(BJ)": 13.87, "r²SCAN-D4": 13.72, "B2GP-PLYP-D3(BJ)": 14.25, "CCSD(T)": 14.34}], "agreement": {"margin": 0.05, "all methods": {"on_each_member's_sign": {"agree": 3, "disagree": 0}, "on_each_pair's_order": {"agree": 3, "disagree": 0}}, "PBE0-D3(BJ) against ωB97M-V": {"on_each_member's_sign": {"agree": 3, "disagree": 0}, "on_each_pair's_order": {"agree": 3, "disagree": 0}, "mean_difference": -0.16, "mean_absolute_difference_as_percent_of_the_mean_size": 1.5, "mean_absolute_difference_in_changes_between_members_as_percent_of_their_mean_size": 1.7}, "r²SCAN-D4 against ωB97M-V": {"on_each_member's_sign": {"agree": 3, "disagree": 0}, "on_each_pair's_order": {"agree": 3, "disagree": 0}, "mean_difference": -0.29, "mean_absolute_difference_as_percent_of_the_mean_size": 2.6, "mean_absolute_difference_in_changes_between_members_as_percent_of_their_mean_size": 2.1}, "B2GP-PLYP-D3(BJ) against ωB97M-V": {"on_each_member's_sign": {"agree": 3, "disagree": 0}, "on_each_pair's_order": {"agree": 3, "disagree": 0}, "mean_difference": 0.00333, "mean_absolute_difference_as_percent_of_the_mean_size": 1.2, "mean_absolute_difference_in_changes_between_members_as_percent_of_their_mean_size": 6.1}, "CCSD(T) against ωB97M-V": {"on_each_member's_sign": {"agree": 3, "disagree": 0}, "on_each_pair's_order": {"agree": 3, "disagree": 0}, "mean_difference": 0.0867, "mean_absolute_difference_as_percent_of_the_mean_size": 1.0, "mean_absolute_difference_in_changes_between_members_as_percent_of_their_mean_size": 6.5}}}, {"quantity": "the adiabatic electron affinity, in eV", "methods_and_checks": ["Single points in PySCF, in a triple-zeta basis with diffuse functions (quadruple zeta for CCSD(T)), on ωB97X-D3(BJ) structures, with a shared spin–orbit shift and, unless the value is vertical, zero-point energy. A member may never have been made. Each ion has the lowest form that any start reached. Other isomers weren't searched for, and may lie lower. The check that follows covers only the members that are marked as within it. On 36 measured adiabatic electron affinities of transition metals' compounds (mostly oxides and carbonyls, with only two halides), ωB97M-V is off by a mean of 0.20 eV (9.8%), which passes the limit of 12% that was set beforehand, as do its trends."], "members": [{"member": "HfMe4", "note": "In ωB97M-V the anion lies above the neutral and a free electron, so it's at best metastable.", "ωB97M-V": -0.31, "PBE0-D3(BJ)": -0.3, "r²SCAN-D4": -0.28, "B2GP-PLYP-D3(BJ)": -0.31, "CCSD(T)": -0.19}, {"member": "HfMeF3", "ωB97M-V": 0.07, "PBE0-D3(BJ)": 0.11, "r²SCAN-D4": 0.13, "B2GP-PLYP-D3(BJ)": 0.09, "CCSD(T)": 0.14}, {"member": "HfF4", "ωB97M-V": 0.38, "PBE0-D3(BJ)": 0.41, "r²SCAN-D4": 0.43, "B2GP-PLYP-D3(BJ)": 0.4, "CCSD(T)": 0.41}], "agreement": {"margin": 0.05, "all methods": {"on_each_member's_sign": {"agree": 3, "disagree": 0}, "on_each_pair's_order": {"agree": 3, "disagree": 0}}, "PBE0-D3(BJ) against ωB97M-V": {"on_each_member's_sign": {"agree": 3, "disagree": 0}, "on_each_pair's_order": {"agree": 3, "disagree": 0}, "mean_difference": 0.0267, "mean_absolute_difference_as_percent_of_the_mean_size": 10.5, "mean_absolute_difference_in_changes_between_members_as_percent_of_their_mean_size": 4.3}, "r²SCAN-D4 against ωB97M-V": {"on_each_member's_sign": {"agree": 3, "disagree": 0}, "on_each_pair's_order": {"agree": 3, "disagree": 0}, "mean_difference": 0.0467, "mean_absolute_difference_as_percent_of_the_mean_size": 18.4, "mean_absolute_difference_in_changes_between_members_as_percent_of_their_mean_size": 4.3}, "B2GP-PLYP-D3(BJ) against ωB97M-V": {"on_each_member's_sign": {"agree": 3, "disagree": 0}, "on_each_pair's_order": {"agree": 3, "disagree": 0}, "mean_difference": 0.0133, "mean_absolute_difference_as_percent_of_the_mean_size": 5.3, "mean_absolute_difference_in_changes_between_members_as_percent_of_their_mean_size": 2.9}, "CCSD(T) against ωB97M-V": {"on_each_member's_sign": {"agree": 3, "disagree": 0}, "on_each_pair's_order": {"agree": 3, "disagree": 0}, "mean_difference": 0.0733, "mean_absolute_difference_as_percent_of_the_mean_size": 28.9, "mean_absolute_difference_in_changes_between_members_as_percent_of_their_mean_size": 13.0}}}, {"quantity": "the peak of the total cross section for ionisation by electrons, in Å²", "methods_and_checks": ["The binary-encounter-Bethe (BEB) model, on PySCF's Hartree–Fock orbitals with its threshold moved to DFT's ionisation energy, or on G₀W₀'s levels from ωB97X-D3(BJ). Both have core potentials beyond Ne. On 1 measured peak cross section of a transition metal's compound, BEB on Hartree–Fock's levels is off by 0.30 Å² (2.0%), but that is too few to judge."], "members": [{"member": "HfMe4", "BEB on Hartree–Fock's levels": 17.4, "BEB on G₀W₀'s levels": 18.8}, {"member": "HfMeF3", "BEB on Hartree–Fock's levels": 8.84, "BEB on G₀W₀'s levels": 10.3}, {"member": "HfF4", "BEB on Hartree–Fock's levels": 7.08, "BEB on G₀W₀'s levels": 8.18}], "agreement": {"BEB on G₀W₀'s levels against BEB on Hartree–Fock's levels": {"on_each_member's_sign": {"agree": 3, "disagree": 0}, "on_each_pair's_order": {"agree": 3, "disagree": 0}, "mean_difference": 1.32, "mean_absolute_difference_as_percent_of_the_mean_size": 11.9, "mean_absolute_difference_in_changes_between_members_as_percent_of_their_mean_size": 3.5}}}, {"quantity": "the mean static electronic polarisability, in Å³", "methods_and_checks": ["ωB97M-V without its VV10 term, in PySCF, with all electrons in x2c-TZVPPall and diffuse functions. The polarisability is the electronic part alone, from the dipole in small static fields. The check that follows covers only the members that are marked as within it. On 16 measured polarisabilities (of hydrides, halides, three metallocenes and OsO4), ωB97M-V is off by a mean of 0.31 Å³ (3.6%), which passes the limit of 6% that was set beforehand, as do its trends."], "members": [{"member": "HfMe4", "ωB97M-V": 14.5}, {"member": "HfMeF3", "ωB97M-V": 7.41}, {"member": "HfF4", "ωB97M-V": 5.09}]}]}